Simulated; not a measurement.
{"step": "RuCp2* → Ru(cyclo[CCHCHCHCH])(Cp)* + H*", "covered_by": "NH*, 12 in the cell, or 7.5 a nm²", "abbreviations": {"Cp": "cyclopentadienyl, C5H5"}, "face": "Ru(0001)", "about": "Part of a network of reactions for the thermal atomic layer deposition of Ru on itself. The slab was cut from the crystal at rev-vdW-DF2's lattice (a = 2.711, c = 4.276 Å), and is 6.4 Å thick, with its lowest 50% of atoms held. In rev-vdW-DF2's tests of this slab with Cl, CO and an adatom, a finer k-mesh than the energies' moved an energy of adsorption by up to 0.01 eV (0.5%), a wider cell (where the site was the same) by 0.01 eV (0.6%), and more held layers by 0.07 eV (3.3%), where the percentages are of those energies' mean size.", "method": "Plane-wave PAW DFT in our DFT code. rev-vdW-DF2 made the structures and vibrations, from starts that learned potentials proposed, and r²SCAN+rVV10, optB88-vdW and RPBE are single points on those structures. optB88-vdW is close kin to rev-vdW-DF2, so their agreement shows little. RPBE has no dispersion, so it binds large fragments too weakly, to the slab and to each other. A star marks what is adsorbed. Energies are electronic, with no zero-point energy unless they say so. PET-MAD ran with D3 dispersion. The slab is Ru100, with its lowest 50 atoms held, in a cell of 1.59 nm² by 27.5 Å, with a dipole correction. Its k-mesh is 2×2 shifted for structures and 3×3 shifted for energies, which are extrapolated from a Gaussian smearing of 0.2 eV. Each energy had a search for lower electronic states. rev-vdW-DF2's also tested for a magnet, and the other methods have spin only where it found one. In a bond or a structure the slab's atoms are marked (s) and the layer's (l), and z is from the slab's highest atom under the layer alone. Atoms count as bonded within 1.22 times the sum of their covalent radii plus 0.1 Å, and hollows of different stacking aren't told apart. Wavenumbers are with the slab held still, so by the reduced mass the stretch of a bond to one of its atoms is too low, by up to about half where that atom is much the lighter. The layer is held still too, so the stretch of a heavy atom's bond to one of its light atoms can be several times too low. The layer's copies are spectators, and whatever the equation names is added to them. Every structure has that same count, which stay whole on the slab but are arranged anew, and its energy is taken against the layer alone, as its own search arranged it, which needn't be the lowest way. What is added can squeeze the spectators into the rest of a small cell, which can cost more than on a wide face at this coverage. Only a metal atom that is added, bare or in a complex, may bond to spectators, and not if one of its ligands is their like. Any other bond to one counts as another species, and so as another step. Whether such a layer would form, or last at a process's temperature, isn't tested here. Each reactant and product is at its lowest found, in a cell of its own with the whole layer. But RuCp2* was sought by landing the free molecule, so a lower form may lie behind a barrier. A path may pass through such a form, and the values still count from the given one.", "the_layer_alone_in_rev-vdW-DF2": {"copies_by_their_bonds": {"N to 3 Ru": 12}}, "search": "The learned potential PET-MAD began 18 scans and 40 guesses with the bonds half made, tried tops in 64 further arrangements of the spectators, and refined the lowest. DFT tried 3 of its lowest paths, and a lower one may exist. Moves between sites, of the spectators too, are taken to be faster than the step.", "known_errors": ["Against 15 barriers of small molecules on Ru, Rh, Ir and NiAl, derived from measurements (three are those of functionals that match molecular beams, one of them RPBE), the mean absolute error was 0.41 eV (46% of the mean size) in rev-vdW-DF2, 0.50 (55%) in r²SCAN+rVV10, 0.35 (39%) in optB88-vdW and 0.16 (18%) in RPBE. On average rev-vdW-DF2 put the 7 from the gas 0.56 eV (77%) too low, the 5 splittings on the surface 0.29 eV (31%) too low and the 3 recombinations 0.28 eV (22%) too high. In rev-vdW-DF2, 29 differences between them of over 0.2 eV (0.87 on average) were 58% off, and 86% had the right sign. So rev-vdW-DF2 missed our pass mark (0.2 eV and 25%, with differences under 50% off and 85% right in sign). RPBE met it. Trends between faces are barely tested. No measured case had a halogen, a precursor or a large ligand, or was on Mo or a silicide.", "In all 26 whole reactions that were checked against tabulated enthalpies (of metal halides, carbonyls and RuO₄), all four methods put the way from the gaseous precursor to the film too far uphill, by a mean 1.6 to 1.9 eV a molecule (47% to 57% of the mean size). Their spread doesn't show this error, and how it's shared among the steps is unknown.", "That check is of clean faces. Among spectators only two values were checked, water's binding among O on Ru and CO's barrier to burning among O on Rh (with 0.44 of a layer, against the measured 0.5), and the mean absolute error was 0.18 eV (20% of the mean size) in rev-vdW-DF2, 0.33 (37%) in r²SCAN+rVV10, 0.18 (21%) in optB88-vdW and 0.27 (30%) in RPBE. These are too few for a pass.", "A lower arrangement may exist. A fragment that is no step's reactant has seldom had such a start.", "Of 161 random states and tops on covered faces, a search twice as long from another seed found one lower by over 0.1 eV for 29 (18%), by 1.12 eV at most, and only a higher one for 25. It found one for 1 of the 2 that had none.", "In 14 random cases with no spin in the narrower cells, VASP's r²SCAN+rVV10 gave the saddles' heights over their two ends within 0.008 eV of this program's on average (1.0% of their mean size), and 0.04 eV at worst."], "outcome": "The top is a saddle that was converged on DFT's forces, with a negative curvature along its mode. DFT relaxations from its two sides gave the structures before and after it. Those could stop at 0.05 eV/Å, so either may be a shelf and no true minimum.", "top_above_the_reactants_eV": {"covered": {"rev-vdW-DF2": 0.53, "r²SCAN+rVV10": 0.42, "optB88-vdW": 0.66, "RPBE": 1.23, "range": "0.81 eV, 114% of their mean size (0.24 eV without RPBE)"}, "clean": {"rev-vdW-DF2": 0.27, "r²SCAN+rVV10": 0.28, "optB88-vdW": 0.31, "RPBE": 0.23}}, "top_above_the_free_molecule_eV": {"covered": {"rev-vdW-DF2": -0.24, "r²SCAN+rVV10": -0.58, "optB88-vdW": -0.29, "RPBE": 1.53, "range": "2.11 eV, 320% of their mean size (0.34 eV without RPBE)", "signs": "differ, but only by RPBE's"}, "clean": {"rev-vdW-DF2": -0.85, "r²SCAN+rVV10": -1.15, "optB88-vdW": -0.76, "RPBE": 0.75}}, "rise_of_the_top_from_the_clean_face_eV": {"rev-vdW-DF2": 0.61, "r²SCAN+rVV10": 0.57, "optB88-vdW": 0.46, "RPBE": 0.78, "range": "0.32 eV, 53% of their mean size (0.15 eV without RPBE)", "signs": "agree"}, "rates": {"about": "By transition-state theory, at kT/h over the highest in free energy of the top and the two sides, with no tunnelling, diffusion or count of equivalent paths. Where two fragments meet, a constant is per site, and is to be multiplied by both coverages. The adsorbate's atoms vibrate harmonically on a rigid slab, with imaginary modes and those under 50 cm⁻¹ raised to that, which understates the entropy of what is loosely bound. They leave out the layer's own vibrations and the entropy of its arrangements. The products apart have no energy here, so no rise to them is counted.", "°C": [200, 300, 400], "forward": {"rev-vdW-DF2_zero_point_change_to_the_top_eV": -0.21, "rev-vdW-DF2_prefactor_over_the_top_at_300_°C_per_s": "1.9e+12", "log10_rate_constant_per_s": {"rev-vdW-DF2": [8.8, 9.4, 9.9], "r²SCAN+rVV10": [9.9, 10.4, 10.7], "optB88-vdW": [7.3, 8.3, 8.9], "RPBE": [1.3, 3.3, 4.7], "range": [8.6, 7.1, 6.0], "range_without_RPBE": [2.6, 2.1, 1.8]}}, "from_the_gas": {"about": "Of an ideal gas that is trapped at every collision, and then either leaves or takes this step, on 15 sites a nm². It assumes a free way to where the path begins, which may be a ready hole in the layer, so the real chance may be orders of magnitude lower.", "collisions_per_site_and_s_at_10_Pa": [5300.0, 4800.0, 4500.0], "log10_chance_per_collision_if_the_way_in_is_free": {"rev-vdW-DF2": [-0.3, -0.7, -1.0], "r²SCAN+rVV10": [0.0, 0.0, 0.0], "optB88-vdW": [-0.1, -0.4, -0.7], "RPBE": [-19.0, -16.2, -14.3], "range": [19.0, 16.2, 14.3], "range_without_RPBE": [0.3, 0.7, 1.0]}}}, "in_rev-vdW-DF2": {"apart": {"RuCp2*": "no bond to the slab"}, "along_the_path": {"before": {"eV_against_the_top_on_the_structures_mesh": -0.48, "parting_C12–H13_Å": 1.09, "bonded": "no bond to the slab"}, "top": {"eV_against_the_top_on_the_structures_mesh": 0.0, "parting_C12–H13_Å": 1.52, "bonded": "C to 1 Ru; H to 1 Ru"}, "after": {"eV_against_the_top_on_the_structures_mesh": -0.32, "parting_C12–H13_Å": 2.27, "bonded": "C to 1 Ru; H to 3 Ru"}}, "at_the_top": {"bonds_to_the_slab_Å": {"C12–Ru(s)": [2.16], "H13–Ru(s)": [1.75]}, "own_bonds_Å": {"Ru1–C2": 2.2, "Ru1–C4": 2.21, "C2–C4": 1.43, "Ru1–C6": 2.19, "C4–C6": 1.43, "Ru1–C8": 2.18, "C6–C8": 1.43, "Ru1–C10": 2.18, "C2–C10": 1.44, "C8–C10": 1.44, "Ru1–C12": 2.28, "Ru1–C14": 2.2, "C12–C14": 1.44, "Ru1–C16": 2.17, "C14–C16": 1.44, "Ru1–C18": 2.16, "C16–C18": 1.44, "Ru1–C20": 2.16, "C12–C20": 1.45, "C18–C20": 1.44}, "bader_charge_e": -0.3, "bader_charges_e": {"Ru1": 0.61, "C2": -0.12, "C4": -0.12, "C6": -0.11, "C8": -0.11, "C10": -0.11, "C12": -0.23, "C14": -0.11, "C16": -0.12, "C18": -0.12, "C20": -0.13}, "work_function_eV": {"the_layer_alone": 3.21, "with_it": 3.15}, "wavenumbers_cm-1": "874i 37 40 54 76 81 131 146 190 202 325 377 382 390 432 439 497 571 575 578 583 754 780 787 792 798 808 817 820 823 834 855 865 879 979 986 993 1012 1032 1041 1044 1090 1096 1158 1238 1275 1311 1339 1343 1352 1372 1392 1396 1405 2950 3079 3110 3112 3118 3124 3128 3141 3149", "to_the_nearest_spectators_Å": ["H15–H(l) 2.11", "H15–H(l) 2.18", "H5–N(l) 2.57"], "structure_Å": "Ru1 0.00 0.00 3.85; C2 2.08 0.27 4.52; H3 2.84 -0.51 4.54; C4 1.83 1.18 3.45; H5 2.33 1.22 2.48; C6 0.76 2.06 3.84; H7 0.35 2.85 3.22; C8 0.36 1.69 5.17; H9 -0.42 2.17 5.76; C10 1.17 0.58 5.59; H11 1.12 0.08 6.55; C12 -0.87 -1.16 2.09; H13 0.28 -0.71 1.21; C14 -0.53 -2.03 3.19; H15 0.16 -2.87 3.13; C16 -1.30 -1.67 4.34; H17 -1.30 -2.18 5.30; C18 -2.09 -0.52 4.00; H19 -2.79 0.00 4.66; C20 -1.78 -0.18 2.64; H21 -2.23 0.68 2.11; Ru(s) -0.68 -1.47 -0.05; H(l) 2.05 -3.10 2.22; H(l) -0.70 -4.70 2.32; N(l) 3.46 -0.69 1.19"}}, "notes": ["RuCp2* is bound differently on the clean face (C to 1 Ru (×3)), so the two faces' values are of unlike states.", "In RPBE the reactant lies above the free molecule at this structure, so barriers and rates from that state mean little there."], "doubts": ["The barrier to getting through the layer from the gas has no estimate here, and may be what limits this step."], "run_times": ["a search for a fragment's layers with the learned potential PET-MAD (162 atoms): 2,599 s on 16 vCPUs (AMD EPYC).", "anneals by molecular dynamics, and relaxations with a learned potential, and not DFT (124 atoms): 93 s on one shared H100.", "relaxations with a learned potential, and not DFT (124 atoms): 1 s on one shared H100.", "rev-vdW-DF2 relaxation of a slab in our DFT code, 4 runs (124 atoms): 105 to 121 s each on 16 vCPUs (AMD EPYC).", "rev-vdW-DF2 single point on a slab in our DFT code, with a search for lower electronic states, 3 runs (124 atoms): 66 to 900 s each on 16 vCPUs (AMD EPYC).", "a search for a fragment's poses with the learned potential PET-MAD (121 atoms): 428 s on 16 vCPUs (AMD EPYC).", "a search for a step's saddles with the learned potential PET-MAD, 2 runs (121 to 145 atoms): 1,082 to 1,459 s each on 16 vCPUs (AMD EPYC).", "a search for a fragment's poses among spectators with the learned potential PET-MAD (145 atoms): 408 s on 16 vCPUs (AMD EPYC).", "rev-vdW-DF2 search for a saddle and its ends in our DFT code, with the learned potential PET-MAD choosing the steps (145 atoms): 3,162 s on 16 vCPUs (AMD EPYC).", "r²SCAN+rVV10 single point on a slab in our DFT code, with a search for lower electronic states, 2 runs (124 to 145 atoms): 358 to 561 s each on 16 vCPUs (AMD EPYC).", "optB88-vdW single point on a slab in our DFT code, with a search for lower electronic states, 2 runs (124 to 145 atoms): 111 to 194 s each on 16 vCPUs (AMD EPYC).", "RPBE single point on a slab in our DFT code, with a search for lower electronic states, 2 runs (124 to 145 atoms): 78 to 168 s each on 16 vCPUs (AMD EPYC).", "a run of our DFT code that needed more memory (145 atoms): 510 s on 16 vCPUs (AMD EPYC).", "rev-vdW-DF2 single point on a slab in our DFT code, with a search for lower electronic states (145 atoms): 608 s on 32 vCPUs (AMD EPYC).", "rev-vdW-DF2 force constants of an adsorbate by finite differences in our DFT code, 4 runs (145 atoms): 1,616 to 1,847 s each on 16 vCPUs (AMD EPYC)."]}